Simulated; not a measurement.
{"formula": "Sr4Ir6O19", "space_group": "I23", "property": "surface energy and work function", "of": {"face": "(1 0 0)", "termination": "2 O, with IrO2 at 1.22 Å beneath it as cut"}, "method": {"name": "r²SCAN on a slab", "program": "dft", "known_error": "In our r²SCAN tests on four faces of Fe and Ni, work functions were 0.25 to 1.0 eV too low, and Fe's mean surface energy matched measurement; other magnets' are untested."}, "notes": ["The slab was started in the crystal's magnetic order, and no other was tried at the face.", "The surface stress is rough: in our test on one face of a metal, it went from 0.8 to 1.9 N/m with the mesh and the thickness.", "The moments are sizes, for each element's outermost atoms, however deep those lie. Each is within a sphere whose radius is about 0.4 of its atom's shortest bond, so a change in that bond at the face changes the value by that alone.", "The cut isn't flat, but goes round some atoms.", "The cut breaks 9.3 Sr–O (2.63 to 2.76 Å) and 4.7 Ir–O (1.93 Å) bonds per nm², for the two new faces together.", "The slab is bare and stoichiometric. A learned potential (PET-OMat) chose its cut and starting positions, from which r²SCAN relaxed it. A reconstruction may have been missed, and no other thickness was tried.", "The values leave out spin–orbit coupling.", "The remaining notes are on the crystal's structure and ground state.", "Without a U, r²SCAN can turn an insulating oxide or halide with moments into a metal.", "The magnetic orders were compared without spin–orbit coupling, which is strong on Ir, and can change which is lowest.", "r²SCAN can give a metal moments that are too large, or that the real one lacks, and can choose the wrong order."], "caution": "The crystal's structure or ground state is in some doubt; see the notes after the results.", "structure": {"cell": {"a": 9.273}, "sites": [["Sr", "8c", 0.1488, 0.1488, 0.1488], ["Ir", "12e", 0.1613, 0.5, 0], ["O", "2a", 0, 0, 0], ["O", "12d", 0.3595, 0, 0], ["O", "24f", -0.0039, 0.2918, 0.3397]], "relaxed_in": "r²SCAN", "starting_structure": "a calculated one from the Alexandria database", "slab": {"atoms": 116, "thickness_A": 18.5, "surface_cell": {"a": 9.27, "b": 9.27, "gamma": 90.0}}}, "values": {"surface_energy_J_per_m2": 1.03, "work_function_eV": 5.06, "tensile_surface_stress_averaged_over_directions_N_per_m": 0.2, "outer_atoms_move_out_from_slab_middle_A": {"O": -0.1}, "moment_within_spheres_of_topmost_atoms_μB": {"Ir": 0.22}, "their_moment_within_spheres_in_the_crystal_μB": {"Ir": 0.51}}, "ground_state": {"method": "r²SCAN", "program": "dft", "energy_above_hull_meV_per_atom": 0, "magnetic_order": "antiferromagnetic"}, "notes_on_the_results": {"notes": ["The remaining notes are on the crystal's structure and ground state.", "Spin–orbit coupling takes the ground state's density of states at the Fermi level from 0.20 to 0.41 per eV per atom.", "By the formula's charges, its Ir has four 5d electrons, and in an octahedron spin–orbit coupling usually leaves such an ion with no moment (J = 0). So the real crystal may well have no moments on Ir, and no order of them. In our tests K₂OsBr₆ and Ba₂YIrO₆ kept their moments even with the coupling, though both are really non-magnetic (Warzanowski et al., doi:10.1103/PhysRevB.108.125120, 2023; and Hammerath et al., arXiv:1707.06027, 2017)."]}, "run_times": {"this_property": ["The learned potential PET-OMat, first guess at the structure, which DFT may not use (58 atoms): 13 s on 4 vCPUs (Intel Xeon).", "The learned potential PET-OMat, screening and relaxations of candidate slabs, 6 runs: from 8 s (at most 96 atoms) to 6.1 min (at most 158 atoms, 1 face) on 16 vCPUs, summing to 14 min.", "r²SCAN relaxation in a fixed cell, 5 runs (116 atoms, spin-polarised, cell with vacuum): from 6.3 min (9 k-points, 9 steps) to 26 min (12 k-points, 17 steps) on 16 vCPUs (AMD EPYC), summing to 68 min.", "r²SCAN single point, 8 runs (spin-polarised): from 3.4 min (58 atoms, 252 k-points) to 21 min (116 atoms, 30 k-points, cell with vacuum) on 16 vCPUs (AMD EPYC), summing to 78 min.", "Together these used 43 vCPU-hours.", "These runs were for 5 cuts of its faces together."]}}